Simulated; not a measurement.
{"formula": "Ba6Sb2PBr3", "space_group": "C2/m", "property": "relaxed structure and formation energy", "method": {"name": "r²SCAN+rVV10", "program": "dft"}, "notes": ["A learned potential took the relaxation's first steps, and DFT finished it. No distortion of lower symmetry was looked for, except any that an order of spins or orbitals brings, so the crystal may be unstable against one.", "The values with spin–orbit coupling rest on a further run, with no atom moved. All the others leave it out.", "The hull is built from a list of measured and predicted phases of these elements, in the same method. Most of those were relaxed by a learned potential and then loosely by DFT, which in a few left the potential's cell as it was.", "A label such as Ba1 counts that element's sites, in the structure's order.", "Our list of phases has no other structure of this formula, so none was compared.", "Without spin–orbit coupling, a narrow gap in r²SCAN+rVV10 of a compound of Sb, Te, Hg or Tl can be too wide as well as too narrow."], "values": {"formation_energy_eV_per_atom": -1.805, "energy_above_hull_meV_per_atom": 27, "cohesive_energy_eV_per_atom": 4.05, "band_gap_eV": 1.13, "gap_is_direct": false, "least_direct_gap_eV": 1.2, "density_g_per_cm3": 4.62, "volume_Å3_per_atom": 40.11, "magnetic_order": "none", "formation_energy_with_spin_orbit_eV_per_atom": -1.805, "band_gap_with_spin_orbit_eV": 1.08, "least_direct_gap_with_spin_orbit_eV": 1.16, "dimensions_of_bonding": 3, "is_polar": false, "nearest_neighbours_Å": {"Ba–P": 3.2, "Ba–Sb": 3.39, "Ba–Br": 3.47}, "neighbours": {"Ba1": "1 P at 3.20 Å, 2 Sb at 3.39 Å and 3 Br (2 at 3.48 and 1 at 3.65 Å) [BaPBr₃, with angles of 87, 89, 92 and 177°]", "Ba2": "1 P at 3.22 Å, 2 Sb at 3.39 Å and 3 Br (2 at 3.47 and 1 at 3.63 Å) [BaPBr₃, with angles of 87, 90, 91 and 178°]", "Sb": "6 Ba at 3.39 Å [octahedron, angles 81 to 96°]", "P": "6 Ba (2 at 3.20 and 4 at 3.22 Å) [PBa₆ octahedron]", "Br1": "6 Ba (4 at 3.47 and 2 at 3.65 Å) [BrBa₆ octahedron, angles 84 to 96°]", "Br2": "6 Ba (2 at 3.47, 2 at 3.48 and 2 at 3.63 Å) [BrBa₆ octahedron, angles 84 to 93°]"}, "lowest_mixture_of_other_formulas": [{"formula": "Ba5Sb3Br", "space_group": "P6_3/mcm", "share_of_atoms": 0.5, "formation_energy_eV_per_atom": -1.577, "structure_is_by_analogy": true}, {"formula": "Ba2PBr", "space_group": "R-3m", "share_of_atoms": 0.333, "formation_energy_eV_per_atom": -1.852, "structure_is_by_analogy": true}, {"formula": "BaBr2", "space_group": "Pnma", "share_of_atoms": 0.167, "formation_energy_eV_per_atom": -2.556, "structure_is_from": "the Materials Project"}], "energy_above_that_mixture_meV_per_atom": 27}, "structure": {"cell": {"a": 8.479, "b": 14.684, "c": 8.234, "beta": 110.12}, "sites": [["Ba", "4i", 0.2414, 0, 0.7744], ["Ba", "8j", 0.2349, 0.1586, 0.2287], ["Sb", "4g", 0, 0.333, 0], ["P", "2a", 0, 0, 0], ["Br", "2d", 0, 0.5, 0.5], ["Br", "4h", 0, 0.1668, 0.5]], "relaxed_in": "r²SCAN+rVV10", "before_relaxation": {"source": "a calculated one from the Alexandria database", "space_group": "C2/m", "cell": {"a": 8.535, "b": 14.794, "c": 8.5, "beta": 109.55}, "sites": [["Ba", "4i", 0.2422, 0, 0.7794], ["Ba", "8j", 0.2323, 0.1578, 0.2234], ["Sb", "4g", 0, 0.3327, 0], ["P", "2a", 0, 0, 0], ["Br", "2d", 0, 0.5, 0.5], ["Br", "4h", 0, 0.1642, 0.5]]}}, "notes_on_the_results": {"notes": ["Through its 1 P and 3 Br, each Ba shares edges with 5 Ba, and corners with 10 Ba (Ba–P/Br–Ba 87 to 180°). That count leaves out Sb.", "The formation energy is relative to bcc Ba, rhombohedral Sb, black P (measured enthalpies usually start from red P or else from white P, which lies higher) and solid Br₂.", "No moments survive from a start with parallel spins.", "The band gap is indirect, from a point near k = (0.63, 0.01, −0.43) to the zone-boundary point k = (0.5, 0.5, −0.5). At their nearest, the two edges' k-points lie 0.25 Å⁻¹ apart. The least direct gap lies at the zone-boundary point k = (0, 1, 0). Here k is in the reciprocal axes of the conventional cell."], "on_the_method": {"known_error": "On compounds with a large volume per atom in our tests, it missed measured formation enthalpies by 0.06 eV per atom and volumes by 1.7% on average. Its competing phases and elements may have used any of our builds. Put on one zero, their energies agreed within 0.13 meV per atom in nine of ten, but about one magnetic run in fifty ended in another state."}}, "run_times": {"relaxation_and_ground_state": ["The learned potential PET-MAD, first guess at the structure, which DFT may not use (12 atoms): 18 s on 4 vCPUs (Intel Xeon).", "r²SCAN+rVV10 single point, 2 runs (12 atoms): 17 s (18 k-points) and 36 s (3×3×3 k-mesh, spin-polarised) on 4 vCPUs (Intel Xeon).", "r²SCAN+rVV10 relaxation, 2 runs (12 atoms): 15 s (100 k-points, 2 steps) and 23 s (3×3×3 k-mesh, 6 steps) on 16 vCPUs (Intel Xeon).", "r²SCAN+rVV10 single point with band energies, 4 runs (12 atoms, 3×3×3 k-mesh): from 13 s (bands at 17 k-points) to 37 s (bands at 76 k-points) on 16 vCPUs (Intel Xeon), summing to 92 s.", "r²SCAN+rVV10+SOC single point with band energies (12 atoms, 18 k-points, bands at 12 k-points): 17 s on 16 vCPUs (Intel Xeon).", "Together these used 44 vCPU-minutes."]}}